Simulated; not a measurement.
{"formula": "BiSbTe3", "space_group": "R3m", "property": "Bader charges", "method": {"name": "r²SCAN+rVV10, with Bader's analysis of the density", "program": "our DFT code", "known_error": "In our tests on over 100 crystals, our DFT code's and VASP's mean charges of an element differed by 0.01 e in the median, and by about 0.3 e at most, in perchlorates, where our DFT code's match a calculation with all the electrons."}, "notes": ["Sites are numbered by element in the order of the structure's list, and are given only where an element's atoms differ by 0.05 e or more.", "A Bader charge is not an oxidation state: in a salt it's usually smaller, and in an alloy it also counts how the atoms share the space.", "Our own script averages the atoms' charges, and gives any maximum of the density on a bond between two like atoms of a non-metal or metalloid to those atoms.", "The values leave out spin–orbit coupling.", "The remaining notes are on the crystal's structure and ground state.", "Without spin–orbit coupling, the gap in r²SCAN+rVV10 of a compound of Pb, Bi or Po can be far wider than the real one, as it is in PbTe and Bi₂Te₃.", "With spin–orbit coupling a gap in r²SCAN+rVV10 is usually too narrow, so it needn't be nearer the real one than the gap without."], "values": {"mean_charges_e": {"Bi": 0.75, "Sb": 0.62, "Te": -0.46}, "charges_of_unlike_sites_e": {"Te1": -0.44, "Te2": -0.59, "Te3": -0.35}, "mean_basin_volumes_Å3": {"Bi": 27.1, "Sb": 25.9, "Te": 38.9}}, "structure": {"cell": {"a": 4.338, "c": 31.251}, "sites": [["Bi", "3a", 0, 0, 0], ["Sb", "3a", 0, 0, 0.2046], ["Te", "3a", 0, 0, 0.3893], ["Te", "3a", 0, 0, 0.6006], ["Te", "3a", 0, 0, 0.8181]], "relaxed_in": "r²SCAN+rVV10", "starting_structure": "a calculated one from the Materials Project"}, "ground_state": {"method": "r²SCAN+rVV10", "program": "our DFT code", "energy_above_hull_meV_per_atom": 2, "magnetic_order": "none"}, "run_times": {"this_property": ["Our DFT code, r²SCAN+rVV10 single point with Bader charges (5 atoms, 338 k-points): 23 s on 4 vCPUs (Intel Xeon)."]}}